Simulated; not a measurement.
{"formula": "AgCu2NbSe4", "space_group": "P-42m", "property": "point defect", "of": {"defect": "Gd on Ag's site"}, "method": {"name": "r²SCAN+rVV10 supercell at one k-point, searched from several starting structures in PBEsol, corrected for its size, and set against HSE06's band edges, with the 4f electrons of Gd held in the core, as many as Gd³⁺ has, but put in the valence for a final correction to the energy", "program": "VASP 6.6.1, with our DFT code for the band edges and the permittivity, and pydefect 0.10.1 for the correction", "known_error": "This sort of defect wasn't checked systematically, but donors' levels deeper than 0.1 eV were 0.4 eV from measured ones on average, and anion vacancies' 0.6 eV; any level at which the 4f shell of Gd gains or loses an electron is missing, and so is any charge that needs one; formation energies were 0.5 eV off for Schottky and Frenkel pairs, nearly all in halides, and a like calculation of neutral oxygen vacancies was 0.8 eV off. The correction for Gd's 4f electrons hasn't been checked against measurement."}, "notes": ["Charges from +2 to −2 were calculated, in a supercell of 48 atoms whose images lie 10.0 Å apart. There, at one mean-value k-point, away from Γ, VASP relaxed 22 defect structures with PBEsol, and then, with r²SCAN+rVV10, the best at each charge that the defect held. A relaxation stops, often at its first step in the second functional, once it is predicted to gain under 4 meV more in the first or 8 meV in the second, and that gain is counted. One that runs out of steps may have up to 50 meV left. The size correction (after Kumagai and Oba) uses a static permittivity of 6.4 to 7.2 by axis.", "The remaining notes are on the crystal's structure and ground state.", "r²SCAN+rVV10 puts Cu's and Ag's filled d levels too high, so such a compound's gap is typically 0.6 to 1.1 eV too narrow, and can close."], "values": {"host_band_gap_eV": 2.02, "stable_charges": [2, 1, 0, -1], "transition_levels": [{"charges": "+2/+1", "above_valence_band_eV": 0.62, "below_conduction_band_eV": 1.4}, {"charges": "+1/0", "above_valence_band_eV": 1.32, "below_conduction_band_eV": 0.7}, {"charges": "0/-1", "above_valence_band_eV": 1.97, "below_conduction_band_eV": 0.05}], "formation_energy_with_fermi_level_at_valence_band_top_eV": {"+2": 1.62, "+1": 2.25, "0": 3.57, "-1": 5.53}, "formation_energy_with_fermi_level_in_mid_gap_eV": 3.26, "growth_for_these_energies": {"favours_the_defect": "most", "chemical_potentials_from_elements_at_0_K_eV": {"Gd": -5.05, "Ag": -0.06}, "in_equilibrium_with": ["solid Ag₂Se from the Materials Project", "solid NbSe₂ from the Materials Project", "solid Cu₃NbSe₄ from the Materials Project", "solid GdAgSe₂ from Alexandria"]}, "unpaired_electrons_outside_4f_shells": {"+2": 0, "+1": 1, "0": null, "-1": 1}, "capture_of_a_carrier": {"charge_before": 0, "captures": "hole", "zero_phonon_line_eV": 1.32, "relaxation_energy_eV": 0.43, "mean_phonon_energy_meV": null, "huang_rhys_factor": null, "classical_barrier_to_nonradiative_capture_eV": null, "emission_peak_if_radiative_eV": 0.89, "emission_width_at_300_K_eV": 0.35}}, "structure": {"cell": {"a": 5.649, "c": 6.034}, "sites": [["Ag", "1a", 0, 0, 0], ["Cu", "2f", 0.5, 0, 0.5], ["Nb", "1c", 0, 0, 0.5], ["Se", "4n", 0.2566, 0.2566, 0.274]], "relaxed_in": "r²SCAN+rVV10", "starting_structure": "a calculated one, made by putting other elements into a structure from the Materials Project or the Crystallography Open Database and relaxing it with the learned potential PET-OMat"}, "ground_state": {"method": "r²SCAN+rVV10", "program": "our DFT code", "energy_above_hull_meV_per_atom": 0, "magnetic_order": "none"}, "notes_on_the_results": {"notes": ["Aligned by the mean electrostatic potential, HSE06's valence-band top lies 0.42 eV below r²SCAN+rVV10's, and its conduction-band bottom 0.21 eV above r²SCAN+rVV10's, whose gap is 1.40 eV with the supercell's settings. Unless it is said below, a deep level stays put while those edges move, so its depth changes by that edge's shift.", "At a charge of +2, it has 5 Se at 2.70 to 2.94 Å, 2 Cu at 3.10 Å and 1 Nb at 3.24 Å, where Ag had 4 Se at 2.63 Å and 2 Nb at 3.02 Å (of which 1 Nb is now 4.23 Å away and 1 Se is now 4.41 Å away), and lies 2.2 Å off the site. At a charge of +1, with one unpaired electron and 79% of the atoms' spin on one Nb and one Gd, it has 5 Se at 2.75 to 3.03 Å, 1 Nb at 3.08 Å and 2 Cu at 3.12 Å, where Ag had 4 Se at 2.63 Å and 2 Nb at 3.02 Å (of which 1 Nb is now 4.18 Å away and 1 Se is now 4.26 Å away), and lies 2.0 Å off the site. At a charge of 0, with two unpaired electrons and 95% of the atoms' spin on two Nb and one Gd, it has 4 Se at 2.75 Å and 2 Nb at 3.17 Å, where Ag had 4 Se at 2.63 Å and 2 Nb at 3.02 Å. At a charge of −1, with one unpaired electron and 80% of the atoms' spin on two Nb, it has 4 Se at 2.76 Å and 2 Nb at 3.12 Å, where Ag had 4 Se at 2.63 Å and 2 Nb at 3.02 Å.", "At a charge of 0 the defect can capture a hole from the valence-band top, which frees 1.32 eV. The atoms then rearrange, by 25.1 amu^½ Å in mass-weighted distance, and give 0.43 eV to phonons, so the emission peaks at 0.89 eV. Of that relaxation, 0.09 eV is the correction for the cell's size, mostly for the ions' polarisation beyond it. The motion and its forces are only those within the cell. An atom moves by 1.5 Å or more, so that distance is too long if a like site lies nearer. By the forces that set off that motion, the phonons' mean energy is 9 meV, and so the Huang–Rhys factor is 50. That makes the band 0.14 eV wide at half its height in the cold, and 0.35 eV at 300 K. The two states' parabolas cross 0.46 eV up, which is the classical barrier to capture without light. Any error in HSE06's gap passes into these energies. One pair of parabolas doesn't describe so long a move, so the phonons' energy, the Huang–Rhys factor and the barrier can't be trusted. This isn't the light of a transition within Gd's own d or f shells, which wasn't calculated. In our tests in GaN, this method's emission peaks were 0.15 to 0.9 eV too low.", "The spin isn't settled, since with no unpaired electrons the charge of 0 lies only about 0.01 eV higher than with two. The 4f electrons of Gd are held in the core, so any band edge, level or trapping that they would bring is left out. But the competing phases have those electrons in the valence. So VASP repeated the finished supercell that way at charges of +2, +1, 0 and −1, with the atoms held and seven more unpaired electrons, and likewise the ferromagnetic metal. That moved the formation energy by +0.16 eV at +2, +0.10 eV at +1, +0.10 eV at 0 and +0.19 eV at −1, which the energies and levels here include. The change wasn't calculated at a charge of −2, where Gd's share of the defect's electrons, or of their spin, may differ. An energy or a crossing that is quoted there borrows another charge's change. That matters most where Gd has an unpaired electron, which may gain a few tenths of an eV by aligning with the 4f spin. Each charge's spin and structure were chosen with the 4f electrons still in the core.", "These numbers aren't settled, and are only for information. With the Fermi level at the valence-band top, the formation energy came out at roughly 8.40 eV at a charge of −2.", "The level (0/−1) lies inside r²SCAN's own conduction band, and would leave the gap if it moved with that edge to HSE06's. The level (0/−1) lies so near the conduction-band bottom that the charge −1 may not be stable. Each charge's spin was chosen at a k-point that splits degenerate levels, and in PBEsol unless another came close there, so a higher one may be the true one. At a charge of +2 and +1 it has moved so far that it is really an interstitial beside a vacancy. Only the nearest neighbours are listed, so longer bonds may be left out."]}, "run_times": {"this_property": ["Our DFT code, r²SCAN single point, 2 runs (8 atoms): 7 s (48 k-points) and 19 s (192 k-points) on 4 vCPUs (AMD EPYC).", "Our DFT code, r²SCAN single point with band energies, 2 runs (8 atoms, 48 k-points): 14 s (bands at 20 k-points) and 38 s (bands at 41 k-points) on 4 vCPUs.", "Our DFT code, HSE06 single point with band energies (8 atoms, 5×5×5 k-mesh, bands at 7 k-points): 2.3 min on 16 vCPUs (Intel Xeon).", "Our DFT code, r²SCAN single point with band energies (8 atoms, 5×5×5 k-mesh, bands at 4 k-points): 8 s on 4 vCPUs (AMD EPYC).", "Our DFT code, r²SCAN DFPT Γ-point phonons, permittivity and Born charges with their ground state (8 atoms, 5×5×5 k-mesh, further k-points of its own for the field's response): 36 s on 16 vCPUs (Intel Xeon).", "pydefect, finite-size charge corrections, 25 runs: 2 to 3 s each on 4 vCPUs (AMD EPYC), summing to 55 s.", "Its runs, timed or not, include those on the perfect crystal, and any on an element, but not those behind its hull of competing phases."]}}